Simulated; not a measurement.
{"formula": "MgZrF6", "space_group": "Fm-3m", "property": "Bader charges", "method": {"name": "r²SCAN, with Bader's analysis of the density", "program": "our DFT code", "known_error": "In our tests on over 100 crystals, our DFT code's and VASP's mean charges of an element differed by 0.01 e in the median, and by about 0.3 e at most, in perchlorates, where our DFT code's match a calculation with all the electrons."}, "notes": ["A Bader charge is not an oxidation state: in a salt it's usually smaller, and in an alloy it also counts how the atoms share the space.", "Our own script averages the atoms' charges, and gives any maximum of the density on a bond between two like atoms of a non-metal or metalloid to those atoms.", "The remaining notes are on the crystal's structure and ground state.", "The gap of a halide in r²SCAN is typically 25 to 35% too narrow, by our tests."], "structure": {"cell": {"a": 7.981}, "sites": [["Mg", "4a", 0, 0, 0], ["Zr", "4b", 0.5, 0.5, 0.5], ["F", "24e", 0.2479, 0, 0]], "relaxed_in": "r²SCAN", "starting_structure": "a calculated one from the Materials Project"}, "values": {"mean_charges_e": {"Mg": 1.81, "Zr": 2.92, "F": -0.79}, "mean_basin_volumes_Å3": {"Mg": 4.5, "Zr": 9.8, "F": 16.7}}, "ground_state": {"method": "r²SCAN", "program": "our DFT code", "energy_above_hull_meV_per_atom": 0, "magnetic_order": "none"}, "notes_on_the_results": {"notes": ["The basins leave out 10% of the cell, where the density is under 0.001 electrons per bohr³."]}, "run_times": {"this_property": ["Our DFT code, r²SCAN single point with Bader charges (8 atoms, 7×7×7 k-mesh): 4 s on 4 vCPUs (AMD EPYC)."]}}